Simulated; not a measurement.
{"formula": "CaTcCl6", "space_group": "C2/m", "property": "electric field gradients and quadrupole couplings", "method": {"name": "r²SCAN+rVV10", "program": "dft", "known_error": "In our tests on 74 crystals, none a known magnet or with a U, 83 quadrupole couplings lay typically 10% from the measured ones, but small ones can be far off, and in four salts with nearly degenerate d orbitals Fe's Mössbauer splittings were mostly 1.6 to 3 times too large."}, "notes": ["The gradients are for atoms at rest. Vzz is the tensor's principal value of largest size. A coupling is the size of eQVzz/h, for the isotope's tabulated quadrupole moment Q (Stone, IAEA, INDC(NDS)-0833, 2021). A site's number counts its element's sites in the structure's order.", "The gradients are those of the magnetic state, whose order, uneven filling of the orbitals or slight distortion can give a site a gradient or an asymmetry that the structure's symmetry forbids. Where it makes a site's atoms differ, the largest is given. An NQR line leaves out the hyperfine field of that order, which would split it.", "The remaining notes are on the crystal's structure and ground state.", "Without a U, the gap in r²SCAN+rVV10 of a compound with moments on an open d shell can be several times too narrow.", "r²SCAN+rVV10 can choose the wrong magnetic order, or give one to a crystal that really has none."], "values": {"sites": {"Ca": {"Vzz_1e21_V_per_m2": -2.72, "asymmetry": 0.05, "isotope": "43Ca", "quadrupole_coupling_size_MHz": 2.69, "highest_NQR_line_MHz": 0.575}, "Tc": {"Vzz_1e21_V_per_m2": -1.38, "asymmetry": 0.05, "isotope": "99Tc", "quadrupole_coupling_size_MHz": 4.31, "highest_NQR_line_MHz": 0.717}, "Cl1": {"Vzz_1e21_V_per_m2": 14.3, "asymmetry": 0.44, "Vzz_axis": "towards a neighbouring Tc", "isotope": "35Cl", "quadrupole_coupling_size_MHz": 28.3, "highest_NQR_line_MHz": 14.6}, "Cl2": {"Vzz_1e21_V_per_m2": 14.6, "asymmetry": 0.39, "Vzz_axis": "towards a neighbouring Tc", "isotope": "35Cl", "quadrupole_coupling_size_MHz": 28.8, "highest_NQR_line_MHz": 14.7}}}, "structure": {"cell": {"a": 7.801, "b": 9.757, "c": 6.778, "beta": 113.49}, "sites": [["Ca", "2a", 0, 0, 0], ["Tc", "2c", 0, 0, 0.5], ["Cl", "4i", 0.266, 0, 0.4169], ["Cl", "8j", 0.1326, 0.1695, 0.7678]], "relaxed_in": "r²SCAN+rVV10", "starting_structure": "a calculated one from the Alexandria database"}, "ground_state": {"method": "r²SCAN+rVV10", "program": "dft", "energy_above_hull_meV_per_atom": 53, "magnetic_order": "antiferromagnetic"}, "notes_on_the_results": {"notes": ["By Löwdin's projections, Cl1's p orbital along the axis of Vzz holds 1.63 electrons, and the two across it 1.88 each on average; Cl2's p orbital along the axis of Vzz holds 1.64 electrons, and the two across it 1.88 each on average. These counts move charge from anions to cations, so they compare only between sites with like neighbours, and to about 0.03 electron. In our tests such counts followed large changes of a gradient, but not always those of about 10%."]}, "run_times": {"this_property": ["r²SCAN+rVV10 single point with electric field gradients (16 atoms, 96 k-points, spin-polarised): 33 s on 16 vCPUs (Intel Xeon).", "r²SCAN+rVV10 single point (16 atoms, 96 k-points, spin-polarised): 49 s on 16 vCPUs (Intel Xeon).", "Together these used 22 vCPU-minutes."]}}